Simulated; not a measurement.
{"formula": "CeRhIn5", "space_group": "P4/mmm", "property": "the elastic constants, and the bulk, shear and Young's moduli", "method": {"name": "small strains, starting from the crystal as relaxed in LAK", "program": "VASP 6.6.1", "run_in": "LAK", "as_run": ["VASP strained the relaxed crystal, in LAK."], "in_general": "The cell is strained slightly along each independent direction, its atoms are relaxed, and the elastic constants are read from the stresses, in the ground state's own method and magnetic order. The moduli are Hill's means for a dense polycrystal at 0 K. They say how a perfect crystal gives at first, and nothing of when it yields or breaks. Our DFT code, VASP or ABINIT gives the forces and stresses, and our own scripts fit the constants to them. Outside our DFT code they also relax the atoms, and they correct VASP's stress for its cutoff."}, "notes": ["VASP strained the relaxed crystal, in LAK."], "structure": {"cell": {"a": 4.797, "c": 7.702}, "sites": [["Ce", "1a", 0, 0, 0], ["Rh", "1b", 0, 0, 0.5], ["In", "1c", 0.5, 0.5, 0], ["In", "4i", 0, 0.5, 0.3057]], "relaxed_in": "LAK", "starting_structure": "a calculated one from the Materials Project"}, "values": {"bulk_modulus_in_GPa": 61, "shear_modulus_in_GPa": 39, "Young's_modulus_in_GPa": 96}, "notes_on_the_results": {"notes": ["Elastic constants in GPa (atoms relaxed under strains of about 2%, x along a and y in the plane of a and b): C₁₁ = 116, C₁₂ = 27.0, C₁₃ = 36.7, C₃₃ = 115, C₄₄ = 37.9, C₆₆ = 35.9.", "A polycrystal, by Hill's mean: bulk modulus 61.0 GPa, shear modulus 38.8 GPa, Young's modulus 96.0 GPa, Poisson's ratio 0.24."]}, "run_times": {"this_calculation": ["The learned potential PET-OMat, finite-difference Hessian to precondition DFT's relaxation, 5 runs (14 atoms): 11 to 15 s each on 4 vCPUs (AMD EPYC), summing to 67 s.", "VASP, LAK relaxation in a fixed cell for the elastic constants, 5 runs (14 atoms, 9×9×9 k-mesh, spin-polarised): from 73 min to 7.1 h (both of those: 3 steps) on 32 vCPUs, summing to 18 h.", "Together these used 585 vCPU-hours."]}}